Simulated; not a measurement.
{"formula": "BaCu2GeS4", "space_group": "P3_121", "property": "relaxed structure and ground state", "method": {"name": "PBE+D3", "program": "dft", "in_general": "The crystal is relaxed with density functional theory in a plane-wave PAW code, using PBE+D3, with spin. That is PBE, a GGA functional, with the D3(BJ) correction for dispersion forces. DFT starts from a learned potential's guess (PET-MAD or PET-OMat) where that lies near the starting structure, and from the starting structure too where the guess goes far. A few collinear magnetic orders are tried wherever a moment survives, and the relaxation keeps the starting symmetry unless such an order lowers it. All this is at 0 K, for perfectly ordered crystals, without zero-point energy, spin–orbit coupling or a Hubbard U."}, "values": {"volume_Å3_per_atom": 21.21, "density_g_per_cm3": 4.55, "formation_energy_eV_per_atom": -0.849, "band_gap_eV": 1.09, "least_direct_gap_eV": 1.09, "magnetic_order": "none"}, "structure": {"cell": {"a": 6.188, "c": 15.349}, "sites": [["Ba", "3a", 0.4346, 0, "1/3"], ["Cu", "6c", 0.069, 0.4195, 0.4221], ["Ge", "3b", 0.2892, 0, "5/6"], ["S", "6c", 0.0431, 0.5328, 0.0517], ["S", "6c", 0.098, 0.764, 0.4979]], "relaxed_in": "PBE+D3", "starting_structure": "a measured one from the Crystallography Open Database", "before_relaxation": {"space_group": "P3_1", "cell": {"a": 6.215, "c": 15.534}, "sites": [["Ba", "3a", 0, 0.4363, 0], ["Cu", "3a", 0.0746, 0.4109, 0.7561], ["Cu", "3a", 0.4083, 0.075, 0.9097], ["Ge", "3a", 0, 0.286, 0.4991], ["S", "3a", 0.0379, 0.5199, 0.3892], ["S", "3a", 0.0931, 0.7626, 0.8316], ["S", "3a", 0.3298, 0.2375, 0.5051], ["S", "3a", 0.5166, 0.037, 0.2816]]}}, "measured": ["Measured at an unlisted temperature, in space group P3_1: a = 6.215 Å and c = 15.534 Å (Zeitschrift für Naturforschung B 34, 386, 1979; COD 7221250). The relaxed volume is 2.0% smaller. The relaxed crystal is more symmetric than the measured one: its cell's shape differs by strains of up to 0.5%, and its atoms are displaced by up to 0.10 Å."], "notes_on_the_results": {"notes": ["Relaxed BaCu₂GeS₄: space group P3_121, 24 atoms in the primitive cell, 21.21 Å³ per atom, 4.55 g/cm³", "The crystal began in space group P3_1 with 24 atoms in the primitive cell, and ended within 0.03 Å of this higher symmetry.", "Neighbours: Ba has 8 S (2 at 3.13, 4 at 3.16 and 2 at 3.23 Å). Cu has 4 S at 2.30 to 2.37 Å [CuS₄, with angles of 96 to 131°]. Ge has 4 S at 2.25 Å [GeS₄ tetrahedron, angles 105 to 116°]. S1 has 1 Ge at 2.25 Å, 2 Cu at 2.31 and 2.37 Å and 2 Ba at 3.16 and 3.23 Å. S2 has 1 Ge at 2.25 Å, 2 Cu at 2.30 and 2.36 Å and 2 Ba at 3.13 and 3.16 Å. The shortest Ba–Cu distance is 3.43 Å, Cu–Ge 3.65 Å and Ba–Ge 3.97 Å.", "DFT ends in this structure both from the starting structure and from a learned potential's guess.", "Formation energy: −0.849 eV per atom, from bcc Ba (space group Im-3m), fcc Cu (space group Fm-3m), Ge (space group Fd-3m) and orthorhombic S₈ (space group Fddd).", "Magnetism: no moments survive from a start with parallel spins.", "Band gap (PBE+D3): 1.09 eV, direct, at Γ."], "on_the_method": {"caveats": ["It was published in P3₁, but has P3₁21 within 0.1 Å."]}}, "run_times": {"this_calculation": ["The learned potential PET-MAD, first guess at the structure, which DFT may not use (24 atoms): 11 s on 4 vCPUs (Intel Xeon).", "PBE+D3 single point, 2 runs (24 atoms, 32 k-points, spin-polarised): 48 to 49 s each on 4 vCPUs (AMD EPYC).", "PBE+D3 relaxation, 2 runs (24 atoms): 8 s (72 k-points, 2 steps) and 11 s (32 k-points, 7 steps) on 16 vCPUs (AMD EPYC).", "PBE+D3 relaxation (24 atoms, 12 k-points, 4 steps): 15 s on 4 vCPUs (AMD EPYC).", "PBE+D3 single point with band energies (24 atoms, 36 k-points, bands at 33 k-points): 12 s on 16 vCPUs (AMD EPYC).", "PBE+D3 single point with band energies, 2 runs (24 atoms, 36 k-points): 23 s (bands at 6 k-points) and 30 s (bands at 7 k-points) on 4 vCPUs (AMD EPYC).", "s-dftd3, D3 dispersion energies at several volumes (24 atoms): 1 s on 4 vCPUs (AMD EPYC).", "Together these used 20 vCPU-minutes."]}}